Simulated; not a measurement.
{"formula": "Na2LiInF6", "space_group": "P2_1/c", "property": "refractive index and optical absorption", "method": {"name": "r²SCAN by independent particles, moved to HSE06's gap, without excitons, local fields, phonons or spin–orbit coupling", "program": "dft", "known_error": "In our tests on 54 crystals with direct gaps over 1.2 eV, it missed the refractive index measured below the gap by 3% on average, while Abbe numbers were about a quarter too high, and absorption near the edge was often only half the measured."}, "notes": ["The onsets rest on HSE06's gap, which is too narrow in such halides, and leave out excitons, which lower a real edge and so take back part of that error. In our tests on five, that gap lay from 1.5 eV under the measured edge of absorption to 0.3 above it.", "The remaining notes are on the crystal's structure and ground state.", "The gap of a halide in r²SCAN is typically 25 to 35% too narrow, by our tests."], "values": {"refractive_index_at_long_wavelengths": 1.42, "electronic_permittivity": 2.01, "refractive_index_at_589_nm": 1.42, "birefringence_at_long_wavelengths": 0.006, "birefringence_at_589_nm": 0.006, "abbe_number": 87, "onset_of_direct_absorption_at_1_per_μm_eV": 7.84, "onset_above_band_gap_eV": 0.16, "onset_of_direct_absorption_at_10_per_μm_eV": 8.12, "direct_absorption_at_589_nm_per_μm": 0, "efficiency_of_an_ideal_solar_cell_0.5_μm_thick_by_direct_absorption_percent": 0.0}, "structure": {"cell": {"a": 5.409, "b": 5.621, "c": 9.44, "beta": 123.28}, "sites": [["Na", "4e", 0.2204, 0.062, 0.7447], ["Li", "2a", 0, 0, 0], ["In", "2d", 0.5, 0, 0.5], ["F", "4e", 0.1341, 0.2026, 0.4416], ["F", "4e", 0.2352, 0.6994, 0.4344], ["F", "4e", 0.3703, 0.0479, 0.25]], "relaxed_in": "r²SCAN", "starting_structure": "a calculated one from the Alexandria database"}, "ground_state": {"method": "r²SCAN", "program": "dft", "energy_above_hull_meV_per_atom": 14, "magnetic_order": "none"}, "notes_on_the_results": {"notes": ["Every transition is moved up by 1.34 eV, which makes the least direct gap 7.69 eV, as in HSE06. That is also its band gap, to within 0.02 eV.", "The transition across r²SCAN's least direct gap, at Γ, is forbidden or nearly so: its Kane energy 2|p|²/m is under 0.01 eV. The first transition at that point whose mean Kane energy is 1 eV or more lies 0.17 eV higher.", "Some polarisation reaches 1 per μm at 7.81 eV, and at 7.92 eV all of them do, a spread of 0.11 eV. The first polarisation lies nearly perpendicular to the ab plane and the last at 7° from a, 88° apart.", "Up to 15 eV, the mean ε₂, smoothed by 0.1 eV, has peaks of 1.4 at 9.4 eV, 1.5 at 12.1 eV and 1.6 at 13.6 eV."]}, "run_times": {"this_property": ["HSE06 single point with band energies (20 atoms, 24 k-points, bands at 4 k-points): 23 s on 16 vCPUs (Intel Xeon).", "r²SCAN single point with independent-particle optics (20 atoms, 72 k-points, 36-point k-mesh for the optics, 135 bands, k·p interpolation between the k-points): 96 s on 4 vCPUs (Intel Xeon).", "r²SCAN single point with independent-particle optics (20 atoms, 72 k-points, 1 k-point for the optics, 39 empty bands): 37 s on 4 vCPUs (Intel Xeon).", "Together these used 15 vCPU-minutes."]}}